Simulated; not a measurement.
{"formula": "Sr4N2S", "space_group": "Cmcm", "property": "Seebeck coefficient against doping and temperature", "of": {"carriers": "electrons"}, "method": {"name": "Boltzmann equation at a constant relaxation time, on HSE06's bands with spin–orbit coupling, as our own script fitted them to its levels and r²SCAN's", "program": "The DFT code and BoltzTraP2 26.3.1", "known_error": "In our tests on 16 doped crystals with gaps under 1 eV in r²SCAN, it missed 66 measured coefficients by 20 μV/K in the median, and nine in ten by under 70. Our checks add no k-points between the lines that a note describes, so a value can occasionally be off by several times what they show, above all where many bands cross near an edge, as in a supercell."}, "notes": ["Each mass is that of one parabolic band with as many electrons and the same conductivity or Seebeck coefficient.", "The values without an axis are for grains of all orientations side by side.", "While one sign of carrier conducts, the coefficient depends on how the relaxation time changes with energy, and not on its length. The second set of values has scattering in proportion to the density of states, which in doped crystals missed measurements by more, nearly always falling short, and sometimes had the wrong sign.", "The highest power factor is sought among the dopings of 10¹⁷ to 10²¹ per cm³ that give the coefficient the carriers' own sign, and leave the Fermi level within 0.5 eV of the gap.", "Doping only moves the Fermi level in the static crystal's bands, which is crude at 10²¹ per cm³. Phonon drag and polarons are left out, and whether the crystal can be so doped or so heated isn't calculated."], "caution": "Some of these results are doubtful; see the notes after them.", "structure": {"cell": {"a": 3.93, "b": 12.969, "c": 12.75}, "sites": [["Sr", "4a", 0, 0, 0], ["Sr", "4c", 0, 0.4435, 0.25], ["Sr", "8f", 0, 0.2666, 0.6059], ["N", "8f", 0, 0.3625, 0.0683], ["S", "4c", 0, 0.1082, 0.25]], "relaxed_in": "r²SCAN", "starting_structure": "a calculated one from the Alexandria database"}, "values": {"net_doping_per_cm3": [1e+18, 1e+19, 1e+20, 1e+21], "seebeck_coefficient_microvolt_per_K": {"300 K": [-342, -160, -46, null], "600 K": [-436, -244, -90, null], "900 K": [-493, -299, -129, null]}, "seebeck_coefficient_with_scattering_by_density_of_states_microvolt_per_K": {"300 K": [-293, -115, -17, null], "600 K": [-378, -187, -40, null], "900 K": [-429, -235, -65, null]}, "seebeck_coefficient_by_axis_microvolt_per_K": {"a": {"300 K": [-341, -158, -45, null], "600 K": [-434, -242, -90, null], "900 K": [-492, -298, -130, null]}, "b": {"300 K": [-343, -160, -45, null], "600 K": [-435, -243, -88, null], "900 K": [-491, -296, -124, null]}, "c": {"300 K": [-343, -160, -48, null], "600 K": [-438, -246, -93, null], "900 K": [-497, -302, -134, null]}}, "conductivity_over_relaxation_time_1e18_per_ohm_m_s": {"300 K": [0.086, 0.83, 6.7, null], "600 K": [0.078, 0.76, 6.3, null], "900 K": [0.069, 0.68, 5.8, null]}, "conductivity_over_relaxation_time_by_axis_1e18_per_ohm_m_s": {"a": {"300 K": [0.083, 0.79, 6.2, null], "600 K": [0.074, 0.72, 5.8, null], "900 K": [0.065, 0.64, 5.4, null]}, "b": {"300 K": [0.084, 0.81, 6.5, null], "600 K": [0.076, 0.74, 6.1, null], "900 K": [0.067, 0.66, 5.5, null]}, "c": {"300 K": [0.092, 0.89, 7.4, null], "600 K": [0.084, 0.82, 7.0, null], "900 K": [0.075, 0.74, 6.4, null]}}, "undoped_seebeck_coefficient_microvolt_per_K": {"900 K": -568}, "undoped_seebeck_coefficient_with_scattering_by_density_of_states_microvolt_per_K": {"900 K": -735}, "undoped_seebeck_coefficient_by_axis_microvolt_per_K": {"a": {"900 K": -350}, "b": {"900 K": -631}, "c": {"900 K": -750}}, "undoped_conductivity_over_relaxation_time_1e18_per_ohm_m_s": {"900 K": 0.0018}, "undoped_conductivity_over_relaxation_time_by_axis_1e18_per_ohm_m_s": {"a": {"900 K": 0.002}, "b": {"900 K": 0.0017}, "c": {"900 K": 0.0018}}, "undoped_carriers_of_each_sign_per_cm3": {"900 K": 2.3e+16}, "fermi_level_above_the_conduction_band_bottom_eV": {"300 K": [-0.04, 0.04, 0.22, null], "600 K": [-0.13, 0.0, 0.2, null], "900 K": [-0.25, -0.07, 0.18, null]}, "conductivity_mass_in_electron_masses": {"300 K": [0.33, 0.34, 0.42, null], "600 K": [0.36, 0.37, 0.45, null], "900 K": [0.41, 0.42, 0.49, null]}, "seebeck_mass_in_electron_masses": {"300 K": [0.31, 0.31, 0.33, null], "600 K": [0.32, 0.32, 0.34, null], "900 K": [0.33, 0.34, 0.36, null]}, "highest_power_factor_over_relaxation_time_1e10_W_per_m_K2_s": {"300 K": 2.2, "600 K": 5.7, "900 K": 9.8}, "doping_at_that_power_factor_per_cm3": {"300 K": 1e+19, "600 K": 4e+19, "900 K": 8e+19}, "seebeck_coefficient_at_that_power_factor_microvolt_per_K": {"300 K": -139, "600 K": -140, "900 K": -146}, "gap_of_these_bands_eV": 1.32}, "ground_state": {"method": "r²SCAN", "program": "dft", "energy_above_hull_meV_per_atom": 28, "magnetic_order": "none"}, "notes_on_the_results": {"notes": ["The bands are r²SCAN's, corrected by a fit to HSE06's own levels at 37 k-points. Near the edges the fit misses a point that is left out of it by about 5 meV, on average.", "The bands have a gap of 1.32 eV, against a gap of 0.86 eV in r²SCAN with spin–orbit coupling.", "The sums count the calculated bands' states within 1.2 eV of the band edges, with BoltzTraP2's limit on the Fermi function's argument (fd._FD_XMAX) set to 60. For the second set, our script finds the mean squared velocity at each energy in bins of 0.005 meV, on up to eight randomly shifted k-meshes.", "BoltzTraP2 interpolated the bands from 294 k-points that symmetry leaves distinct, and misses further points near the edges by about 1 meV. The crystal's lattice planes lie up to 12.7 Å apart, so each k-point near a band edge was put on a line of 12 across the zone, at right angles to those planes. As a check, the sums were repeated with lines of half as many, and with a Fourier series that is smoother from one line to the next, each time with other random shifts. That changes the given tables of Seebeck coefficients and conductivities by 2% or less, with a coefficient's size taken as at least 86 μV/K and at most 500.", "The undoped values hang on the gap, and the coefficient above all on the assumption that electrons and holes have the same relaxation time. At 900 K they hold only for a perfect crystal, since a real one's defects can outnumber so few carriers. At 300 and 600 K so few carriers cross the gap that they aren't given.", "A null Seebeck coefficient at one doping is where the Fermi level would lie over 0.5 eV beyond the gap, which wasn't calculated.", "The remaining notes are on the crystal's structure and ground state.", "At its size, the gap in r²SCAN is typically 20 to 40% too narrow, by our tests, and can be under half the real one."]}, "run_times": {"this_property": ["r²SCAN+SOC single point with band energies, 6 runs (14 atoms, 80 k-points): from 12 s (bands at 5 k-points) to 44 s (bands at 84 k-points) on 16 vCPUs, summing to 2.0 min.", "Gaussian-process model of a hybrid's correction to the bands, 3 runs: 1 to 2 s each on 4 vCPUs (AMD EPYC), summing to 5 s.", "HSE06+SOC single point with band energies, 2 runs (14 atoms, 12 k-points, light settings): 81 s (bands at 13 k-points) and 1.7 min (bands at 18 k-points) on 16 vCPUs (AMD EPYC).", "r²SCAN+SOC single point with band energies, 2 runs (14 atoms, 80 k-points): 87 s (bands at 90 k-points) and 1.7 min (bands at 91 k-points) on 16 vCPUs (Intel Xeon).", "BoltzTraP2, band interpolation and Boltzmann transport, 3 runs (14 atoms, 12 bands): from 12 s (204 irreducible k-points) to 13 s (294 irreducible k-points) on 4 vCPUs (AMD EPYC), summing to 37 s.", "Together these used 2.2 vCPU-hours."]}}